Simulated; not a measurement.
{"material": "amorphous SiO₂/largely crystalline HfO₂ with an oxide layer of 75% Y and 25% Ti", "family": "dipole layers between amorphous silica and largely crystalline hafnia", "design": {"dopant": "Ti", "codopant": "Y", "share": 75}, "added_cations_1e14_per_cm2": {"Ti": 1.81, "Y": 5.44}, "method": "Learned potentials made this structure. NEP89 quenched the two films, and PET-MAD relaxed them, and then, with every mass set to 25 u, melted the middle of the stack at 5000 K, held it at 3200 K for 4.5 ps, cooled it to 1400 K in 9 ps and then to 100 K, and relaxed it. r²SCAN at 500 eV (PAW, Γ point, dipole correction) then relaxed it for up to 12 steps, towards 0.12 eV/Å. Atoms tagged 0 stayed where the potentials put them, and those tagged 2 moved as one body. The undoped stacks' and crystalline oxides' values were calculated beforehand in the DFT code, with the same PAW files. A threshold shift is the vacuum step of a blank, which is the same stack with a layer of HfO₂, less this stack's.", "check_against_measurements": "This method missed its check: for six elements, differences between mean shifts were 0.32 V off, where 0.25 was allowed and predicting no change gives 0.44. That supports a large change's direction, and not its size. The other quantities are unchecked. Measured with Ti alone, in other stacks: about +0.25 V for 1 nm of its oxide (Maeng et al., Applied Physics Letters 96, 082905, 2010). Measured with Y alone, in other stacks: −0.14 V for 0.1 nm of its oxide, and −0.22 V for 0.7 nm (Zheng et al., IEEE Transactions on Electron Devices, 2022).", "limits": "There is no silicon channel, gate metal or fixed charge, and the layer was put at the interface by hand. The potentials have no explicit long-range electrostatics. PET-MAD's energies favour large dipoles more than r²SCAN's do, so it probably exaggerates differences between layers. The slab's free faces can set its gap. The melt's height is fixed by an assumed volume for each oxide, which the added thickness mostly repeats.", "note": "This is one small glass. Its step scatters from glass to glass by 0.6 to 1.2 V, depending on the layer, so only the mean of many is a prediction. A state's shares are as the DFT code divides it among the atoms, and another division would give other shares.", "zero_of_the_shifts": "The blank only adds HfO₂ to HfO₂, which should shift nothing, yet its vacuum step lies 0.26 ± 0.05 V from that of the stack with no layer, for an unknown cause. So the zero of these shifts is unsure by about that much, and those from the blank were mostly more negative than the measured ones. This layer's mean shift is negative from the blank and positive from the stack with no layer, so the calculation doesn't show which way it moves a threshold.", "threshold_shift_of_all_cells_V": {"mean": -0.217, "standard_error": 0.07, "cells": 128, "mean_from_the_stack_with_no_layer": 0.047}, "r2SCAN": {"vacuum_step_hafnia_less_silica_eV": 0.132, "slab_gap_eV": 2.364, "highest_filled_state_shares": {"Si": 0.0, "O": 0.95, "Hf": 0.04, "Y": 0.0, "Ti": 0.0}, "lowest_empty_state_shares": {"Si": 0.02, "O": 0.21, "Hf": 0.0, "Y": 0.0, "Ti": 0.77}, "threshold_shift_V": -1.66, "largest_force_left_eV_per_angstrom": 0.094, "dopants": {"Ti": {"effective_coordination_number": 4.33, "oxygen_bond_angstrom": 1.867, "share_of_its_oxygens_on_Si": 0.56, "share_of_its_oxygens_on_Hf": 0.33}, "Y": {"effective_coordination_number": 5.15, "oxygen_bond_angstrom": 2.24, "share_of_its_oxygens_on_Si": 0.22, "share_of_its_oxygens_on_Hf": 0.74}}, "Si_O_Si_bridges": 41, "oxygens_on_one_Si": 14, "O_O_bonds": 0}, "structure_from_the_learned_potentials": {"cell_angstrom": [10.5, 10.5, 29.0], "elements": "Si O O O O O O O O O Si O Si O O Si Si Si O O O O Si O O O O O Si O O Si O O O Si Si O O O O O O O O Si O Si O O Si Si Si O Si Si Si Si O O Si O O Si O O O Si O O Si O O O Hf Hf Hf O O Hf Hf O O O O Hf O O O Hf O O Hf O O O Hf O O Hf Hf Hf O Hf O O O O Hf O Hf O O O Hf Hf O O O O Hf O Hf O Hf O O O O Hf O O O O O O O Hf O O O O Hf Hf Y O Ti O Y O O Y O Y O Y Y O O O O O O O Ti", "tags": "101111111000101100001001001001001111110001001000101111111000110011000111211211111111222211121212121221211221222221112122212122121222112111211222111111111111111111111", "positions_angstrom": [[6.8, 4.259, 11.421], [1.604, 3.578, 8.564], [9.135, 1.337, 9.761], [10.093, 3.722, 10.243], [6.845, 7.867, 11.428], [7.932, 9.559, 9.6], [7.616, 3.192, 10.548], [5.621, 4.832, 10.469], [5.463, 9.894, 10.765], [5.848, 6.997, 8.926], [1.526, 3.075, 7.03], [8.261, 9.441, 5.299], [9.088, 2.577, 10.82], [1.726, 1.472, 6.965], [9.415, 7.671, 11.903], [6.039, 7.635, 16.249], [8.939, 3.014, 5.945], [4.393, 4.19, 6.972], [9.164, 0.213, 7.422], [5.529, 4.785, 5.914], [3.965, 1.357, 10.122], [5.599, 0.946, 6.128], [9.341, 0.075, 5.805], [1.506, 1.254, 14.356], [7.541, 5.536, 7.484], [2.897, 3.779, 6.367], [3.922, 2.826, 12.396], [0.413, 10.182, 5.543], [8.28, 0.438, 8.743], [1.42, 7.399, 9.647], [4.138, 5.215, 8.205], [7.196, 8.347, 5.931], [1.815, 4.99, 10.723], [7.968, 10.083, 12.062], [0.279, 9.645, 10.226], [1.884, 10.431, 13.527], [1.501, 8.996, 9.36], [3.058, 2.47, 16.402], [1.435, 9.415, 7.783], [3.192, 10.084, 5.895], [8.231, 4.339, 5.242], [9.499, 2.205, 12.315], [5.116, 2.912, 7.668], [6.744, 0.899, 8.458], [8.398, 6.699, 9.667], [7.1, 5.345, 5.924], [7.702, 2.66, 6.969], [7.386, 6.855, 8.427], [2.9, 0.416, 12.313], [7.171, 6.848, 5.244], [1.182, 3.675, 10.098], [4.823, 5.885, 9.522], [3.137, 1.797, 11.454], [7.781, 5.47, 11.925], [4.251, 10.317, 9.7], [8.15, 6.877, 11.261], [7.013, 9.412, 10.926], [1.708, 10.411, 6.526], [7.702, 8.119, 7.461], [9.097, 1.572, 5.154], [5.138, 2.767, 13.5], [1.813, 6.966, 12.327], [4.488, 10.1, 8.124], [6.295, 1.896, 7.266], [2.924, 9.454, 10.005], [2.875, 9.381, 14.264], [5.653, 8.899, 5.949], [4.717, 10.113, 6.514], [10.487, 3.394, 6.456], [1.73, 2.42, 10.985], [2.186, 6.551, 10.821], [3.773, 6.656, 10.468], [4.654, 6.078, 23.846], [6.409, 7.896, 17.912], [5.05, 6.004, 18.44], [6.093, 9.581, 22.32], [1.158, 6.078, 14.023], [3.844, 7.908, 18.12], [9.124, 0.985, 18.134], [7.756, 0.877, 19.646], [2.52, 7.838, 19.772], [3.615, 6.034, 19.908], [6.375, 2.565, 20.138], [6.335, 6.181, 20.092], [2.213, 6.08, 23.795], [0.843, 2.58, 22.314], [9.905, 9.58, 23.846], [4.978, 0.831, 22.028], [3.682, 9.55, 20.103], [3.361, 4.416, 15.756], [2.809, 6.317, 15.195], [10.227, 7.83, 22.032], [5.055, 9.59, 18.589], [4.98, 7.829, 22.033], [3.58, 2.593, 19.77], [10.229, 4.331, 22.03], [10.264, 2.712, 18.412], [2.213, 2.581, 23.788], [9.077, 4.6, 17.907], [8.759, 4.329, 23.423], [6.096, 2.58, 22.324], [7.645, 4.346, 19.686], [9.905, 6.08, 23.846], [7.773, 7.827, 19.669], [1.153, 9.588, 20.085], [4.979, 4.329, 22.032], [2.254, 0.828, 21.832], [0.14, 2.43, 16.275], [0.844, 6.081, 22.32], [2.213, 9.584, 23.793], [3.507, 4.328, 23.42], [7.464, 2.583, 23.802], [7.507, 4.326, 21.839], [6.357, 0.669, 18.19], [2.469, 4.293, 19.705], [10.364, 6.072, 18.713], [7.506, 0.835, 21.839], [0.364, 7.258, 15.415], [7.506, 7.83, 21.838], [4.654, 9.579, 23.844], [3.507, 0.828, 23.418], [8.877, 6.09, 20.075], [6.093, 6.079, 22.322], [6.292, 4.378, 18.208], [3.508, 7.828, 23.421], [7.463, 9.583, 23.793], [6.33, 9.444, 20.166], [2.257, 4.332, 21.834], [1.044, 2.667, 20.191], [8.758, 7.829, 23.422], [9.907, 2.579, 23.843], [10.227, 0.829, 22.028], [1.241, 7.633, 18.175], [4.869, 3.719, 14.767], [4.654, 2.577, 23.846], [1.075, 4.432, 18.244], [1.197, 1.182, 18.246], [2.516, 0.811, 19.747], [7.464, 6.081, 23.795], [8.8, 9.524, 19.807], [9.118, 7.539, 17.92], [2.256, 7.83, 21.838], [0.844, 9.58, 22.318], [8.759, 0.83, 23.422], [5.012, 2.468, 18.159], [1.261, 9.984, 16.415], [9.779, 9.466, 11.739], [7.325, 7.53, 15.311], [10.368, 9.624, 18.226], [1.838, 4.162, 14.36], [5.386, 1.223, 13.908], [10.497, 2.966, 14.113], [8.854, 2.734, 19.864], [2.463, 8.186, 16.266], [0.483, 9.787, 13.013], [4.954, 9.729, 13.77], [8.967, 6.314, 15.864], [3.709, 4.546, 17.827], [1.135, 6.102, 20.265], [5.089, 8.891, 15.796], [6.375, 3.488, 12.754], [5.229, 6.241, 16.377], [9.853, 5.072, 14.265], [3.743, 0.516, 18.078], [1.631, 1.324, 16.361]]}, "structure_after_r2SCAN": {"cell_angstrom": [10.5, 10.5, 29.0], "elements": "Si O O O O O O O O O Si O Si O O Si Si Si O O O O Si O O O O O Si O O Si O O O Si Si O O O O O O O O Si O Si O O Si Si Si O Si Si Si Si O O Si O O Si O O O Si O O Si O O O Hf Hf Hf O O Hf Hf O O O O Hf O O O Hf O O Hf O O O Hf O O Hf Hf Hf O Hf O O O O Hf O Hf O O O Hf Hf O O O O Hf O Hf O Hf O O O O Hf O O O O O O O Hf O O O O Hf Hf Y O Ti O Y O O Y O Y O Y Y O O O O O O O Ti", "tags": "101111111000101100001001001001001111110001001000101111111000110011000111211211111111222211121212121221211221222221112122212122121222112111211222111111111111111111111", "positions_angstrom": [[6.746, 4.326, 11.399], [1.604, 3.578, 8.564], [9.094, 1.378, 9.754], [9.99, 3.794, 10.101], [6.804, 7.906, 11.37], [7.921, 9.577, 9.616], [7.506, 3.255, 10.476], [5.543, 4.894, 10.49], [5.401, 9.962, 10.743], [5.848, 6.997, 8.926], [1.526, 3.075, 7.03], [8.261, 9.441, 5.299], [8.995, 2.675, 10.741], [1.726, 1.472, 6.965], [9.362, 7.759, 11.911], [5.7, 8.045, 16.162], [8.939, 3.014, 5.945], [4.393, 4.19, 6.972], [9.164, 0.213, 7.422], [5.529, 4.785, 5.914], [3.875, 1.411, 10.063], [5.599, 0.946, 6.128], [9.341, 0.075, 5.805], [1.321, 1.588, 14.244], [7.541, 5.536, 7.484], [2.897, 3.779, 6.367], [3.85, 3.037, 12.213], [0.413, 10.182, 5.543], [8.28, 0.438, 8.743], [1.359, 7.429, 9.557], [4.138, 5.215, 8.205], [7.196, 8.347, 5.931], [1.688, 5.066, 10.703], [7.877, 10.168, 12.036], [0.206, 9.688, 10.162], [1.699, 10.733, 13.486], [1.448, 9.029, 9.356], [2.806, 2.886, 16.23], [1.435, 9.415, 7.783], [3.192, 10.084, 5.895], [8.231, 4.339, 5.242], [9.368, 2.385, 12.251], [5.116, 2.912, 7.668], [6.744, 0.899, 8.458], [8.413, 6.74, 9.653], [7.1, 5.345, 5.924], [7.702, 2.66, 6.969], [7.386, 6.855, 8.427], [2.824, 0.611, 12.314], [7.171, 6.848, 5.244], [1.084, 3.747, 10.059], [4.78, 5.926, 9.516], [3.056, 1.932, 11.374], [7.759, 5.519, 11.87], [4.185, 10.362, 9.687], [8.123, 6.942, 11.24], [6.94, 9.459, 10.916], [1.708, 10.411, 6.526], [7.702, 8.119, 7.461], [9.097, 1.572, 5.154], [4.948, 3.073, 13.438], [1.7, 7.149, 12.216], [4.488, 10.1, 8.124], [6.295, 1.896, 7.266], [2.863, 9.5, 10.016], [2.633, 9.668, 14.261], [5.653, 8.899, 5.949], [4.717, 10.113, 6.514], [10.487, 3.394, 6.456], [1.614, 2.485, 10.934], [2.104, 6.618, 10.764], [3.693, 6.697, 10.41], [4.259, 6.513, 23.679], [6.055, 8.261, 17.803], [4.657, 6.42, 18.314], [5.698, 10.016, 22.152], [0.824, 6.414, 13.9], [3.461, 8.29, 17.988], [8.727, 1.415, 17.957], [7.356, 1.304, 19.474], [2.134, 8.26, 19.627], [3.227, 6.446, 19.77], [5.986, 2.991, 19.966], [5.946, 6.598, 19.942], [1.817, 6.515, 23.628], [0.447, 3.015, 22.147], [9.51, 10.014, 23.679], [4.583, 1.266, 21.861], [3.31, 9.984, 19.914], [3.074, 4.814, 15.592], [2.412, 6.681, 15.105], [9.832, 8.265, 21.864], [4.669, 10.013, 18.37], [4.584, 8.264, 21.866], [3.176, 3.002, 19.593], [9.833, 4.766, 21.863], [9.891, 3.13, 18.248], [1.817, 3.015, 23.62], [8.694, 5.021, 17.721], [8.364, 4.763, 23.256], [5.701, 3.014, 22.157], [7.257, 4.768, 19.524], [9.51, 6.514, 23.679], [7.391, 8.254, 19.528], [0.77, 10.011, 19.92], [4.583, 4.763, 21.865], [1.859, 1.262, 21.665], [-0.104, 2.778, 16.147], [0.448, 6.516, 22.153], [1.817, 10.018, 23.626], [3.111, 4.762, 23.253], [7.068, 3.017, 23.635], [7.111, 4.76, 21.672], [5.957, 1.099, 18.016], [2.071, 4.713, 19.545], [9.97, 6.493, 18.554], [7.111, 1.27, 21.672], [-0.011, 7.645, 15.247], [7.11, 8.264, 21.671], [4.258, 10.014, 23.676], [3.111, 1.263, 23.251], [8.493, 6.508, 19.912], [5.698, 6.513, 22.155], [5.906, 4.799, 18.043], [3.112, 8.263, 23.254], [7.068, 10.018, 23.626], [5.935, 9.876, 19.976], [1.861, 4.766, 21.667], [0.641, 3.114, 20.016], [8.362, 8.264, 23.255], [9.512, 3.013, 23.676], [9.832, 1.264, 21.861], [0.84, 8.056, 18.039], [4.588, 4.175, 14.542], [4.259, 3.012, 23.679], [0.694, 4.863, 18.069], [0.807, 1.573, 18.121], [2.143, 1.207, 19.6], [7.068, 6.516, 23.628], [8.413, 9.954, 19.636], [8.729, 7.957, 17.744], [1.86, 8.264, 21.67], [0.448, 10.015, 22.151], [8.364, 1.264, 23.256], [4.622, 2.895, 18.005], [0.905, 10.372, 16.275], [9.675, 9.581, 11.668], [6.932, 7.962, 15.146], [9.966, 10.048, 18.061], [1.564, 4.521, 14.19], [5.132, 1.577, 14.002], [10.255, 3.284, 14.037], [8.465, 3.162, 19.685], [2.047, 8.528, 16.183], [0.335, 10.048, 12.92], [4.72, 10.094, 13.832], [8.6, 6.709, 15.7], [3.331, 4.968, 17.672], [0.745, 6.527, 20.096], [4.803, 9.388, 15.869], [6.315, 3.599, 12.752], [4.85, 6.676, 16.222], [9.557, 5.386, 14.196], [3.309, 0.913, 17.855], [1.4, 1.678, 16.304]]}, "run_times": ["melt and quench of 2 cells with the learned potential PET-MAD, 64 runs (165 atoms): 2,120 to 9,281 s each on 4 vCPUs (AMD EPYC, Intel Xeon).", "r²SCAN relaxation, 128 runs (165 atoms): 113 to 1,138 s each on 16 vCPUs (AMD EPYC, Intel Xeon).", "HSE06 single point, 4 runs (165 atoms): 720 to 931 s each on 16 vCPUs (Intel Xeon)."]}